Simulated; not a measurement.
{"formula": "La2CuSnO6", "space_group": "P2_1/m", "property": "magnetic ground state among collinear orders", "method": {"name": "r²SCAN+U (U = 3 eV on Cu)", "program": "dft", "known_error": "It can choose the wrong order, or give one to a crystal that really has none, and on three antiferromagnets of divalent Cu in our tests, r²SCAN with a U made the strongest coupling 1.3 to 1.9 times the measured one. Its competing phases and elements may have used one too. Put on one zero, their energies agreed within 0.13 meV per atom in nine of ten, but about one magnetic run in fifty ended in another state."}, "notes": ["The moments are spins alone, and a site's is that within a sphere whose radius is about 0.4 of its atom's shortest bond.", "A label such as Cu1 counts that element's sites, in the structure's order.", "The values with spin–orbit coupling rest on a further run, with no atom moved and the spins started along c. All the others leave it out.", "In our tests on ten oxides and oxychlorides of divalent Cu, the gap in r²SCAN with a U missed measured ones by 0.4 eV on average, and was from 1.0 too narrow to 0.4 too wide."], "caution": "Some of these results are doubtful; see the notes after them.", "structure": {"cell": {"a": 7.809, "b": 7.81, "c": 8.574, "beta": 91.26}, "sites": [["La", "2e", 0.2112, 0.25, 0.2435], ["La", "2e", 0.2296, 0.25, 0.804], ["La", "2e", 0.7197, 0.25, 0.7883], ["La", "2e", 0.7217, 0.25, 0.2283], ["Cu", "2a", 0, 0, 0], ["Cu", "2b", 0.5, 0, 0], ["Sn", "2c", 0, 0, 0.5], ["Sn", "2d", 0.5, 0, 0.5], ["O", "2e", 0.0742, 0.25, 0.5426], ["O", "2e", 0.4764, 0.25, 0.4172], ["O", "2e", 0.532, 0.25, 0.0111], ["O", "2e", 0.9657, 0.25, 0.9709], ["O", "4f", 0.0502, 0.5525, 0.729], ["O", "4f", 0.2487, 0.5432, 0.4267], ["O", "4f", 0.2505, 0.0348, 0.0384], ["O", "4f", 0.4417, 0.0512, 0.7256]], "relaxed_in": "r²SCAN+U (U = 3 eV on Cu)", "starting_structure": "a calculated one from the Materials Project"}, "values": {"magnetic_order": "antiferromagnetic", "kind_of_order_is_decided_in_this_method": true, "net_moment_μB_per_formula_unit": 0.0, "site_moments_μB": {"Cu1": [0.62, -0.62], "Cu2": [0.63, -0.63]}, "with_spin_orbit": {"sizes_of_spin_moments_μB": {"Cu": 0.62}}, "without_it_on_the_same_k_points": {"sizes_of_spin_moments_μB": {"Cu": 0.62}}, "list_of_orders": [{"order": "the ground state's order (spins opposed in all of the Cu1–Cu1 pairs at 3.91 Å, all of the Cu2–Cu2 pairs at 3.91 Å, all of the Cu1–Cu2 pairs at 3.91 Å and none of the Cu1–Cu1 pairs at 8.56 Å)", "energy_meV_per_magnetic_atom": -125}, {"order": "spins opposed in all of the Cu1–Cu1 pairs at 3.91 Å, all of the Cu2–Cu2 pairs at 3.91 Å, all of the Cu1–Cu2 pairs at 3.91 Å and all of the Cu1–Cu1 pairs at 8.56 Å", "energy_meV_per_magnetic_atom": -125}, {"order": "spins opposed in all of the Cu1–Cu1 pairs at 3.91 Å, all of the Cu2–Cu2 pairs at 3.91 Å, half of the Cu1–Cu2 pairs at 3.91 Å and all of the Cu1–Cu1 pairs at 8.56 Å", "energy_meV_per_magnetic_atom": -99}, {"order": "parallel spins", "energy_meV_per_magnetic_atom": 0}]}, "ground_state": {"method": "r²SCAN+U", "program": "dft", "energy_above_hull_meV_per_atom": 15}, "notes_on_the_results": {"notes": ["By their coarse meshes of k-points, the list's energies can be several meV off.", "Spins are opposed in all of the Cu1–Cu1 pairs at 3.91 Å and in all of the Cu1–Cu2 pairs at 3.90 Å. The spins form alternating (110) layers, 2.8 Å apart. The pairs that O bridges at over 140° are Cu–O–Cu at 3.90 Å (155 to 165°), all opposed.", "This is the lowest state found from 26 collinear starts. The list's distances and energies, per Cu, are from rougher runs with fewer k-points, on the structure relaxed from parallel spins. With the two compared states relaxed and with the full k-points, this state lies 132 meV per Cu below parallel spins. The list leaves out further states, from −99 up. In the list, the state at 0 is a metal.", "The electrons with a U may settle in several states, and this is the lowest that a search found in this cell."]}}